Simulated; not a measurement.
{"formula": "Hf2ZrN2", "space_group": "R-3m", "property": "surface energy and work function", "of": {"face": "(0 1 -1 2)", "termination": "Hf, with N at 0.61 Å beneath it as cut"}, "method": {"name": "r²SCAN on a slab", "program": "dft", "known_error": "In our r²SCAN tests, work functions were 0.2 eV too low on average and up to 0.7 (37 faces of 16 crystals), and five elements' mean surface energies within 21% of measurement; compounds' are untested."}, "notes": ["The surface stress is rough: in our test on one face of a metal, it went from 0.8 to 1.9 N/m with the mesh and the thickness.", "The slab is bare and stoichiometric. A learned potential (PET-OMat) chose its cut and starting positions, from which r²SCAN relaxed it. A reconstruction may have been missed, and no other thickness was tried.", "The values leave out spin–orbit coupling."], "values": {"surface_energy_J_per_m2": 2.38, "work_function_eV": 3.57, "tensile_surface_stress_averaged_over_directions_N_per_m": 2.0, "outer_atoms_move_out_from_slab_middle_A": {"Hf": -0.15}}, "structure": {"cell": {"a": 3.23, "c": 23.367}, "sites": [["Hf", "6c", 0, 0, 0.221], ["Zr", "3a", 0, 0, 0], ["N", "6c", 0, 0, 0.3903]], "relaxed_in": "r²SCAN", "starting_structure": "a calculated one, made by putting other elements into a structure from the Materials Project or the Crystallography Open Database and relaxing it with the learned potential PET-OMat", "slab": {"atoms": 30, "thickness_A": 16.3, "surface_cell": {"a": 3.23, "b": 8.01, "gamma": 90.0}}}, "ground_state": {"method": "r²SCAN", "program": "dft", "energy_above_hull_meV_per_atom": 0, "magnetic_order": "none"}, "notes_on_the_results": {"notes": ["The cut breaks 23.2 Hf–Hf (3.15 to 3.23 Å), 15.5 Hf–Zr (3.22 Å), 7.7 Hf–N (2.27 Å), 7.7 Zr–N (2.29 Å) and 7.7 Zr–Zr (3.23 Å) bonds per nm², for the two new faces together."]}, "run_times": {"this_property": ["The learned potential PET-OMat, first guess at the structure, which DFT may not use (5 atoms): 11 s on 4 vCPUs (AMD EPYC).", "The learned potential PET-OMat, screening and relaxations of candidate slabs, 3 runs (at most 112 atoms): from 27 s (1 face) to 2.4 min (14 faces) on 16 vCPUs (AMD EPYC), summing to 3.4 min.", "r²SCAN relaxation in a fixed cell, 3 runs (cell with vacuum): from 9 s (10 atoms, 144 k-points, 6 steps) to 57 s (30 atoms, 48 k-points, 7 steps) on 16 vCPUs, summing to 2.0 min.", "r²SCAN single point, 2 runs (30 atoms, cell with vacuum): 50 s (119 k-points) and 55 s (102 k-points) on 16 vCPUs (AMD EPYC).", "r²SCAN single point, 4 runs: from 17 s (10 atoms, 289 k-points, cell with vacuum) to 76 s (5 atoms, 2,856 k-points) on 4 vCPUs (AMD EPYC), summing to 3.4 min.", "Together these used 2.1 vCPU-hours.", "These runs were for 3 cuts of its faces together."]}}